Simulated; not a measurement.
{"formula": "CsTl3Se2", "space_group": "C2/m", "property": "refractive index and optical absorption", "method": {"name": "r²SCAN+rVV10 by independent particles, moved to HSE06's gap, without excitons, local fields, phonons or spin–orbit coupling", "program": "dft", "known_error": "In our tests on 54 crystals with direct gaps over 1.2 eV, it missed the refractive index measured below the gap by 3% on average, while Abbe numbers were about a quarter too high, and absorption near the edge was often only half the measured."}, "notes": ["If p, d or f levels of Tl form a band edge, spin–orbit coupling mixes them, which can brighten a weak or forbidden transition, though not one that parity forbids, and can shrink the spread between polarisations.", "The onsets share the error of HSE06's gap. In our tests on 150 semiconductors to which it gave 1 to 4 eV, HSE06 missed the measured gap by 0.3 eV on average, and was up to about 1 eV too narrow in ionic ones.", "Coordinates of k are in the reciprocal axes of the conventional cell.", "The remaining notes are on the crystal's structure and ground state.", "Without spin–orbit coupling, a narrow gap in r²SCAN+rVV10 of a compound of Sb, Te, Hg or Tl can be too wide as well as too narrow."], "caution": "Some of these results are doubtful; see the notes after them.", "structure": {"cell": {"a": 19.009, "b": 4.328, "c": 10.511, "beta": 105.28}, "sites": [["Cs", "4i", 0.0964, 0, 0.1481], ["Tl", "4i", 0.0607, 0, 0.658], ["Tl", "4i", 0.2863, 0, 0.1165], ["Tl", "4i", 0.3409, 0, 0.5024], ["Se", "4i", 0.2368, 0, 0.6826], ["Se", "4i", 0.4391, 0, 0.1483]], "relaxed_in": "r²SCAN+rVV10", "starting_structure": "a calculated one from the Alexandria database"}, "values": {"refractive_index_at_long_wavelengths": 2.93, "electronic_permittivity": 8.61, "refractive_index_at_589_nm": 3.67, "refractive_index_at_589_nm_by_polarisation": {"perpendicular to the bc plane": 3.4, "along b": 3.73, "along c": 3.88}, "birefringence_at_long_wavelengths": 0.244, "birefringence_at_589_nm": 0.486, "abbe_number": null, "onset_of_direct_absorption_at_1_per_μm_eV": 1.64, "onset_above_band_gap_eV": 0.62, "onset_of_direct_absorption_at_10_per_μm_eV": 2.05, "direct_absorption_at_589_nm_per_μm": 12, "efficiency_of_an_ideal_solar_cell_0.5_μm_thick_by_direct_absorption_percent": 15.6}, "ground_state": {"method": "r²SCAN+rVV10", "program": "dft", "energy_above_hull_meV_per_atom": 13, "magnetic_order": "none"}, "notes_on_the_results": {"notes": ["Every transition is moved up by 0.19 eV, which makes the least direct gap 1.61 eV, as in HSE06. The band gap in HSE06 is 1.02 eV, and without phonons nothing is absorbed between the two.", "The transition across r²SCAN+rVV10's least direct gap, at a point near k = (0.99, 0, −0.08), is weak: its Kane energy 2|p|²/m is 0.28 eV, as a mean over polarisations. The first transition at that point whose mean Kane energy is 1 eV or more lies 0.55 eV higher.", "Some polarisation reaches 1 per μm at 1.62 eV, and at 1.80 eV all of them do, a spread of 0.18 eV. The first polarisation lies at 8° from c and the last along b, 90° apart.", "Up to 9 eV, the mean ε₂, smoothed by 0.1 eV, has a peak of 13 at 4.1 eV.", "Light of 589 nm lies above the direct gap, so the index there is the real part of a complex one, which we haven't tested and which can change fast with the wavelength. The mean index doesn't rise from 656 nm to 486, where it is 3.67 and 3.56, so it has no Abbe number.", "Sunlight (AM1.5G) offers 47.2 mA/cm² above the band gap of 1.02 eV, of which a film 500 nm thick on a mirror, with no reflection at its front, absorbs 23.9 by direct transitions. With only the radiative loss of a perfect absorber with that gap, a film's efficiency would be 15.6%. With so indirect a gap a real film also absorbs with a phonon's help, as silicon does, and could be far more efficient.", "Spin–orbit coupling, which is left out, narrows the least direct gap by 0.14 eV, and may move the onsets by as much."]}, "run_times": {"this_property": ["HSE06 single point with band energies (12 atoms, 60 k-points, bands at 7 k-points): 26 s on 32 vCPUs (Intel Xeon).", "r²SCAN+rVV10 single point with independent-particle optics (12 atoms, 96 k-points, 152 bands, k·p interpolation between the k-points): 35 s on 16 vCPUs (Intel Xeon).", "r²SCAN+rVV10 single point with independent-particle optics (12 atoms, 96 k-points, 1 k-point for the optics, 21 empty bands): 16 s on 16 vCPUs (Intel Xeon).", "Together these used 27 vCPU-minutes."]}}